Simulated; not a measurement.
{"formula": "CdInF3", "space_group": "C2/m", "property": "electric field gradients and quadrupole couplings", "method": {"name": "r²SCAN+rVV10", "program": "dft", "known_error": "In our tests on 74 crystals, 83 quadrupole couplings of various elements lay typically 10% from the measured ones, and within 25% four times in five, though small ones can be far off."}, "notes": ["The gradients are for atoms at rest. Vzz is the tensor's principal value of largest size. A coupling is the size of eQVzz/h, for the isotope's tabulated quadrupole moment Q (Stone, IAEA, INDC(NDS)-0833, 2021). A site's number counts its element's sites in the structure's order.", "Spin–orbit coupling is left out, which can move the gradients at and beside In. In our tests it moved some heavy elements' by next to nothing, and Bi's in Bi₂Se₃ by over half."], "caution": "The crystal's structure or ground state is in some doubt; see the notes after the results.", "values": {"sites": {"Cd": {"Vzz_1e21_V_per_m2": 2.18, "asymmetry": 0.41}, "In": {"Vzz_1e21_V_per_m2": -8.02, "asymmetry": 0.61, "Vzz_axis": "at 24° to its shortest bond (to F)", "isotope": "115In", "quadrupole_coupling_size_MHz": 150, "highest_NQR_line_MHz": 24.2}, "F1": {"Vzz_1e21_V_per_m2": 1.32, "asymmetry": 0.45}, "F2": {"Vzz_1e21_V_per_m2": -2.0, "asymmetry": 0.51}, "F3": {"Vzz_1e21_V_per_m2": -4.1, "asymmetry": 0.19}}}, "structure": {"cell": {"a": 13.164, "b": 3.582, "c": 7.438, "beta": 111.46}, "sites": [["Cd", "4i", 0.1238, 0, 0.4272], ["In", "4i", 0.368, 0, 0.0901], ["F", "4i", 0.067, 0, 0.6817], ["F", "4i", 0.2861, 0, 0.3864], ["F", "4i", 0.4363, 0, 0.7693]], "relaxed_in": "r²SCAN+rVV10", "starting_structure": "a calculated one from the Alexandria database"}, "ground_state": {"method": "r²SCAN+rVV10", "program": "dft", "energy_above_hull_meV_per_atom": 56, "magnetic_order": "none"}, "notes_on_the_results": {"notes": ["By Löwdin's projections, In's p orbital along the axis of Vzz holds 0.37 electrons, and the two across it 0.28 each on average. These counts move charge from anions to cations, so they compare only between sites with like neighbours, and to about 0.03 electron. In our tests an imbalance of under 0.2 electron followed the gradient poorly.", "The remaining notes are on the crystal's structure and ground state.", "At its size, the gap in r²SCAN+rVV10 is typically 20 to 40% too narrow, by our tests, and can be under half the real one."]}, "run_times": {"this_property": ["r²SCAN+rVV10 single point with electric field gradients (10 atoms, 240 k-points): 49 s on 4 vCPUs (Intel Xeon).", "r²SCAN+rVV10 single point (10 atoms, 240 k-points): 67 s on 4 vCPUs (Intel Xeon).", "Together these used 7.7 vCPU-minutes."]}}